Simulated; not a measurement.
{"fragment": "CpH", "formula": "C5H6", "abbreviations": {"CpH": "cyclopentadiene, C5H6"}, "face": "Ir(100)", "about": "Part of a network of reactions for the thermal atomic layer deposition of Ir on itself. The slab was cut from the crystal at rev-vdW-DF2's lattice (a = 3.859 Å), and is 7.7 Å thick, with its lowest 60% of atoms held. In rev-vdW-DF2 its surface energy is 22% above that of the lowest face that was tried, (111). In rev-vdW-DF2's tests of this slab with Cl, CO and an adatom, a finer k-mesh than the energies' moved an energy of adsorption by up to 0.009 eV (0.5%), a wider cell (where the site was the same) by 0.02 eV (0.9%), and more held layers by 0.06 eV (3.3%), where the percentages are of those energies' mean size. This face is as it was cut. A real clean Ir(100) takes on a denser, nearly hexagonal top layer, which many adsorbates undo, and which wasn't calculated.", "method": "Plane-wave PAW DFT. rev-vdW-DF2 made the structures and vibrations, from starts that learned potentials proposed, and r²SCAN+rVV10, optB88-vdW and RPBE are single points on those structures. optB88-vdW is close kin to rev-vdW-DF2, so their agreement shows little, and RPBE has no dispersion, so it binds large fragments too weakly. A star marks what is adsorbed. Each fragment is alone in its cell on a clean face, where a film that grows is crowded and rough. Energies are electronic, with no zero-point energy unless they say so. The slab is Ir80, with its lowest 48 atoms held, in a cell of 1.19 nm² by 25 Å, with a dipole correction. Its k-mesh is 2×2 shifted for structures and 3×3 shifted for energies, which are extrapolated from a Gaussian smearing of 0.2 eV. Each energy had a search for lower electronic states. rev-vdW-DF2's also tested for a magnet, and the other methods have spin only where it found one. Free molecules and solids were relaxed in rev-vdW-DF2 too, in cells and meshes of their own, and each method has one cutoff for them and the slab. Atoms count as bonded within 1.22 times the sum of their covalent radii plus 0.1 Å, and hollows of different stacking aren't told apart. Wavenumbers are with the slab held still, so by the reduced mass the stretch of a bond to one of its atoms is too low, by up to about half where that atom is much the lighter.", "search": "The learned potential PET-MAD relaxed 112 starts, which were made by docking it at random sites. It then tried 96 changes to the lowest. Another learned potential relaxed 144 more starts. DFT relaxed 3 of the proposed structures.", "known_errors": ["Against 9 binding energies of H, O and small molecules on Ru, Rh and Ir, derived from measurements, the mean absolute error was 0.33 eV (29% of the mean size) in rev-vdW-DF2, 0.49 (43%) in r²SCAN+rVV10, 0.33 (29%) in optB88-vdW and 0.29 (25%) in RPBE. In rev-vdW-DF2, all of them were too strong. RPBE's error is mostly that of NH₃ and two alkanes, which it binds too weakly or not at all. In rev-vdW-DF2, 7 differences between them of over 0.2 eV (0.61 on average) were 25% off, and 100% had the right sign. So rev-vdW-DF2 missed our pass mark (0.2 eV and 25%, with differences under 50% off and 85% right in sign). Trends between faces are barely tested. No measured case had a halogen, a precursor or a large ligand, or was on Mo or a compound.", "A random 75 early fragments were searched again, about three times as hard and from another seed. In rev-vdW-DF2 that found a state over 0.1 eV lower (3% of a mean formation energy) in 6 of them, by at most 0.8 eV. The larger ones among them had had about 50 to 65 starts on PET-MAD, where later ones have 112."], "first_starts_that_became_something_else_on_PET-MAD": {"cyclo[CCHCH2CHCH]* + H*": 7, "cyclo[CCH2CHCHCH]* + H*": 6, "cyclo[CCCH2CHCH]* + 2 H*": 2}, "adsorption_energy_eV": {"reaction": "CpH(g) → CpH*", "rev-vdW-DF2": -3.05, "r²SCAN+rVV10": -3.44, "optB88-vdW": -2.91, "RPBE": -1.6, "range": "1.84 eV, 67% of their mean size (0.53 eV without RPBE)", "signs": "agree"}, "formation_energy_eV": {"reaction": "5 CH4(g) → CpH* + 7 H2(g)", "rev-vdW-DF2": 2.95, "r²SCAN+rVV10": 3.33, "optB88-vdW": 3.06, "RPBE": 4.9, "range": "1.95 eV, 55% of their mean size (0.38 eV without RPBE)", "signs": "agree"}, "desorption": {"about": "Whole, by detailed balance with an ideal gas, assuming that every collision sticks with no barrier, on 15 sites a nm². It may react sooner. The adsorbate's atoms vibrate harmonically on a rigid slab, with imaginary modes and those under 50 cm⁻¹ raised to that, which understates the entropy of what is loosely bound.", "°C": [200, 300, 400], "rev-vdW-DF2_zero_point_change_on_adsorbing_eV": 0.03, "free_energy_of_adsorption_at_10_Pa_eV": {"rev-vdW-DF2": [-1.63, -1.34, -1.05], "r²SCAN+rVV10": [-2.02, -1.72, -1.43], "optB88-vdW": [-1.49, -1.2, -0.91], "RPBE": [-0.18, 0.12, 0.41]}, "log10_rate_constant_per_s": {"rev-vdW-DF2": [-13.4, -7.8, -3.9], "r²SCAN+rVV10": [-17.5, -11.2, -6.8], "optB88-vdW": [-11.9, -6.6, -2.9], "RPBE": [2.1, 5.0, 7.0], "range": [19.6, 16.2, 13.8], "range_without_RPBE": [5.6, 4.6, 3.9]}}, "in_rev-vdW-DF2": {"bonded": "C to 1 Ir (×4)", "bonds_to_the_slab_Å": {"C1–Ir(s)": [2.16], "C3–Ir(s)": [2.16], "C5–Ir(s)": [2.15], "C10–Ir(s)": [2.14]}, "own_bonds_Å": {"C1–C3": 1.5, "C3–C5": 1.5, "C5–C7": 1.53, "C1–C10": 1.5, "C7–C10": 1.53}, "bader_charge_e": -0.17, "bader_charges_e": {"C1": -0.11, "C3": -0.11, "C5": -0.1, "C7": 0.04, "C10": -0.1}, "work_function_eV": {"clean": 5.81, "with_it": 5.06}, "d_band_centre_of_the_bonded_atoms_when_clean_eV": -2.02, "largest_move_of_a_slab_atom_Å": 0.05, "wavenumbers_cm-1": "139 145 164 305 393 436 524 602 692 709 824 848 878 896 905 910 960 989 990 1015 1107 1164 1176 1205 1262 1267 1410 2825 2970 2982 2985 3010 3013", "poses_and_their_eV_above_it_on_the_structures_mesh": [["C to 1 Ir (×4)", 0.0], ["C to 1 Ir (×4); H to 1 Ir", 0.18], ["C to 2 Ir (×2); C to 1 Ir (×2)", 0.35]], "structure_Å": "C1 0.00 0.00 2.00; H2 -0.73 -0.49 2.65; C3 0.00 1.50 2.00; H4 -0.73 2.00 2.65; C5 1.44 1.94 2.10; H6 1.59 2.92 2.57; C7 2.18 0.75 2.71; H8 2.01 0.75 3.81; H9 3.27 0.75 2.54; C10 1.44 -0.43 2.10; H11 1.60 -1.41 2.57; Ir(s) -0.69 -0.60 0.04; Ir(s) -0.69 2.10 0.04; Ir(s) 2.01 2.14 0.04; Ir(s) 2.01 -0.63 0.04"}, "run_times": ["a search for a fragment's poses with the learned potential PET-MAD (91 atoms): 599 s on 16 vCPUs (AMD EPYC).", "relaxations with a learned potential, and not DFT (91 atoms): 21 s on one shared H100.", "rev-vdW-DF2 relaxation of a slab, 4 runs (80 to 91 atoms): 58 to 223 s each on 16 vCPUs (AMD EPYC, Intel Xeon).", "rev-vdW-DF2 single point on a slab, with a search for lower electronic states, 3 runs (80 to 91 atoms): 29 to 826 s each on 16 vCPUs (AMD EPYC, Intel Xeon).", "r²SCAN+rVV10 single point on a slab, with a search for lower electronic states, 2 runs (80 to 91 atoms): 193 to 221 s each on 16 vCPUs (AMD EPYC).", "optB88-vdW single point on a slab, with a search for lower electronic states, 2 runs (80 to 91 atoms): 49 to 70 s each on 16 vCPUs (AMD EPYC).", "RPBE single point on a slab, with a search for lower electronic states, 2 runs (80 to 91 atoms): 56 to 358 s each on 16 vCPUs (AMD EPYC, Intel Xeon).", "rev-vdW-DF2 force constants of an adsorbate by finite differences in the DFT code, 2 runs (91 atoms): 890 to 1,397 s each on 16 vCPUs (AMD EPYC, Intel Xeon)."]}